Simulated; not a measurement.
{"formula": "BeCN2", "space_group": "I-42d", "property": "Seebeck coefficient against doping and temperature", "of": {"carriers": "electrons"}, "method": {"name": "Boltzmann equation at a constant relaxation time, on HSE06's bands with spin–orbit coupling, as our own script fitted them to its levels and r²SCAN's", "program": "The DFT code and BoltzTraP2 26.3.1"}, "notes": ["BoltzTraP2 interpolated the bands from 155 k-points that symmetry leaves distinct, and misses further points near the edges by about 1 meV.", "Each mass is that of one parabolic band with as many electrons and the same conductivity or Seebeck coefficient.", "The values without an axis are for grains of all orientations side by side.", "While one sign of carrier conducts, the coefficient depends on how the relaxation time changes with energy, and not on its length. The second set of values has scattering in proportion to the density of states, which in doped crystals missed measurements by more, nearly always falling short, and sometimes had the wrong sign.", "Doping only moves the Fermi level in the static crystal's bands, which is crude at 10²¹ per cm³. Phonon drag and polarons are left out, and whether the crystal can be so doped or so heated isn't calculated.", "The remaining notes are on the crystal's structure and ground state.", "The gap in r²SCAN is typically 20 to 30% too narrow, by our tests."], "caution": "Some of these results are doubtful; see the notes after them.", "values": {"net_doping_per_cm3": [1e+18, 1e+19, 1e+20, 1e+21], "seebeck_coefficient_microvolt_per_K": {"300 K": [-542, -346, -163, -55], "600 K": [-642, -444, -252, -106], "900 K": [-706, -508, -313, -143]}, "seebeck_coefficient_with_scattering_by_density_of_states_microvolt_per_K": {"300 K": [-490, -295, -120, 2], "600 K": [-578, -381, -189, -28], "900 K": [-630, -432, -236, -61]}, "seebeck_coefficient_by_axis_microvolt_per_K": {"a": {"300 K": [-543, -347, -163, -51], "600 K": [-639, -441, -249, -97], "900 K": [-698, -500, -305, -132]}, "c": {"300 K": [-542, -345, -162, -60], "600 K": [-644, -447, -256, -115], "900 K": [-713, -515, -320, -153]}}, "conductivity_over_relaxation_time_1e18_per_ohm_m_s": {"300 K": [0.031, 0.31, 3.0, 27], "600 K": [0.029, 0.29, 2.9, 24], "900 K": [0.025, 0.25, 2.5, 21]}, "conductivity_over_relaxation_time_by_axis_1e18_per_ohm_m_s": {"a": {"300 K": [0.024, 0.24, 2.3, 20], "600 K": [0.022, 0.22, 2.2, 18], "900 K": [0.019, 0.19, 1.8, 15]}, "c": {"300 K": [0.046, 0.46, 4.5, 40], "600 K": [0.043, 0.43, 4.3, 38], "900 K": [0.039, 0.39, 3.8, 34]}}, "fermi_level_above_the_conduction_band_bottom_eV": {"300 K": [-0.1, -0.04, 0.04, 0.22], "600 K": [-0.25, -0.13, 0.0, 0.19], "900 K": [-0.44, -0.26, -0.08, 0.15]}, "conductivity_mass_in_electron_masses": {"300 K": [0.9, 0.91, 0.92, 1.1], "600 K": [0.97, 0.97, 0.99, 1.2], "900 K": [1.1, 1.1, 1.1, 1.3]}, "seebeck_mass_in_electron_masses": {"300 K": [1.5, 1.5, 1.5, 1.9], "600 K": [1.6, 1.6, 1.6, 1.9], "900 K": [1.7, 1.7, 1.7, 1.9]}, "highest_power_factor_over_relaxation_time_1e10_W_per_m_K2_s": {"300 K": 8.3, "600 K": 28, "900 K": 44}, "doping_at_that_power_factor_per_cm3": {"300 K": 2e+20, "600 K": 1e+21, "900 K": 9e+20}, "seebeck_coefficient_at_that_power_factor_microvolt_per_K": {"300 K": -127, "600 K": -106, "900 K": -148}, "gap_of_these_bands_eV": 5.8}, "structure": {"cell": {"a": 7.723, "c": 5.052}, "sites": [["Be", "8d", 0.0525, 0.25, 0.125], ["C", "8d", 0.5625, 0.25, 0.125], ["N", "16e", 0.0708, 0.6977, 0.3977]], "relaxed_in": "r²SCAN", "starting_structure": "a guess, made by putting other elements into another crystal's structure, and relaxing or resizing it with learned potentials"}, "ground_state": {"method": "r²SCAN", "program": "dft", "energy_above_hull_meV_per_atom": 61, "magnetic_order": "none"}, "notes_on_the_results": {"notes": ["The bands are r²SCAN's, corrected by a fit to HSE06's own levels at 50 k-points. Near the edges the fit misses a point that is left out of it by about 4 meV, on average.", "The bands have a gap of 5.80 eV, against a gap of 4.89 eV in r²SCAN with spin–orbit coupling.", "Within 0.3 eV of their bottom, the conduction bands have minima at a point near k = (0, 0, 0.31) (2 valleys) and at a point near k = (0.99, 0, 0.27) (2 valleys, 0.23 eV higher). Here k is in the reciprocal axes of the conventional cell. Valleys with a barrier of under 15 meV between them count as one.", "The highest power factor is sought among the dopings of 10¹⁷ to 10²¹ per cm³ that give the coefficient the carriers' own sign, and leave the Fermi level within 0.5 eV of the gap. At 600 K it is still rising at one of those limits.", "The remaining notes are on the crystal's structure and ground state.", "The crystal lies 61 meV per atom above another structure of this formula, one from our own calculations in space group Cmc2_1."], "on_the_method": {"known_error": "In our only tests with gaps over 1 eV in r²SCAN, on three oxides and TiCoSb, whose gaps reach 2.2 eV, it fell short of all 14 measured coefficients, typically by a third."}}, "run_times": {"this_property": ["r²SCAN+SOC single point with band energies, 5 runs (16 atoms, 81 k-points): from 7 s (bands at 9 k-points) to 27 s (bands at 118 k-points) on 16 vCPUs (AMD EPYC), summing to 63 s.", "Gaussian-process model of a hybrid's correction to the bands, 3 runs: 1 to 2 s each on 4 vCPUs, summing to 5 s.", "HSE06+SOC single point with band energies, 2 runs (16 atoms, 45 k-points, light settings): 2.5 min (bands at 23 k-points) and 3.2 min (bands at 18 k-points) on 16 vCPUs.", "BoltzTraP2, band interpolation and Boltzmann transport (16 atoms, 20 bands, 155 irreducible k-points): 10 s on 4 vCPUs (Intel Xeon).", "BoltzTraP2, band interpolation and search for valleys (16 atoms, 20 bands, 155 irreducible k-points): 3 s on 4 vCPUs (Intel Xeon).", "Together these used 1.8 vCPU-hours."]}}